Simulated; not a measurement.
{"formula": "Cs2LiBi", "space_group": "Cmcm", "property": "effective masses", "method": {"name": "r²SCAN+rVV10 without spin–orbit coupling or phonons, as the bare bands' conductivity masses, averaged over each edge's carriers at 300 K", "program": "The DFT code and BoltzTraP2 26.3.1"}, "notes": ["A carrier's mass is the harmonic mean over directions.", "The distance to the next band is the least at one k-point, among the states within 0.1 eV of the edge.", "Spin–orbit coupling on its heavy atoms can change the masses markedly.", "Coordinates of k are in the reciprocal axes of the conventional cell.", "The remaining notes are on the crystal's structure and ground state.", "The ground state's two gaps alone don't show whether spin–orbit coupling has inverted the bands.", "Without spin–orbit coupling, the gap in r²SCAN+rVV10 of a compound of Pb, Bi or Po can be far wider than the real one, as it is in PbTe and Bi₂Te₃.", "With spin–orbit coupling a gap in r²SCAN+rVV10 is usually too narrow, unless the bands are inverted, so it needn't be nearer the real one than the gap without."], "caution": "Some of these results are doubtful; see the notes after them.", "structure": {"cell": {"a": 11.761, "b": 8.918, "c": 6.791}, "sites": [["Cs", "8g", 0.167, 0.3619, 0.25], ["Li", "4a", 0, 0, 0], ["Bi", "4c", 0, 0.7591, 0.25]], "relaxed_in": "r²SCAN+rVV10", "starting_structure": "a calculated one, made by putting other elements into a structure from the Materials Project or the Crystallography Open Database and relaxing it with the learned potential PET-OMat"}, "values": {"electron_mass_mₑ": 0.2, "electron_masses_by_direction_mₑ": {"along c": 0.19, "along a": 0.19, "along b": 0.2}, "electron_density_of_states_mass_mₑ": 0.19, "effective_density_of_conduction_states_at_300_K_per_cm3": 2.1e+18, "conduction_bottom_at": "Γ", "distance_to_the_next_conduction_band_eV": 0.47, "hole_mass_mₑ": 3.7, "hole_masses_by_direction_mₑ": {"along c": 2.2, "along a": 4.8, "along b": 7.1}, "hole_density_of_states_mass_mₑ": 11, "effective_density_of_valence_states_at_300_K_per_cm3": 8.8e+20, "valence_top_at": "near k = (0.29, 0.06, 0.4)", "distance_to_the_next_valence_band_eV": 0.0}, "ground_state": {"method": "r²SCAN+rVV10", "program": "dft", "energy_above_hull_meV_per_atom": 2, "magnetic_order": "none"}, "notes_on_the_results": {"on_the_method": {"known_error": "We have no test on bands as narrow as its holes', whose masses depend strongly on the functional, and whose real carriers often hop as small polarons."}}, "run_times": {"this_property": ["r²SCAN+rVV10 single point with band energies, 2 runs (8 atoms, 72 k-points): 6 s (bands at 1 k-point) and 9 s (bands at 32 k-points) on 4 vCPUs (AMD EPYC).", "r²SCAN+rVV10 single point with band energies, 5 runs (8 atoms, 72 k-points): from 7 s (bands at 109 k-points) to 19 s (bands at 204 k-points) on 16 vCPUs (Intel Xeon), summing to 72 s.", "BoltzTraP2, band interpolation and Boltzmann transport (8 atoms, 6 bands, 555 irreducible k-points): 16 s on 4 vCPUs (AMD EPYC).", "Together these used 21 vCPU-minutes."]}}